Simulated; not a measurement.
{"material": "amorphous SiO₂/largely crystalline HfO₂ with an oxide layer of Yb", "family": "dipole layers between amorphous silica and largely crystalline hafnia", "design": {"dopant": "Yb", "codopant": null, "share": 50}, "added_cations_1e14_per_cm2": {"Yb": 7.26}, "method": "Learned potentials made this structure. NEP89 quenched the two films, and PET-MAD relaxed them, and then, with every mass set to 25 u, melted the middle of the stack at 5000 K, held it at 3200 K for 4.5 ps, cooled it to 1400 K in 9 ps and then to 100 K, and relaxed it. r²SCAN in VASP at 420 eV (PAW, Γ point, dipole correction) then relaxed it for up to 12 steps, towards 0.12 eV/Å. Atoms tagged 0 stayed where the potentials put them, and those tagged 2 moved as one body. A threshold shift is the vacuum step of a blank, which is the same stack with a layer of HfO₂, less this stack's. The learned potential is poor for open 4f shells, so it melted Lu in place of Yb, and only the DFT relaxation tells the two apart. There Yb is trivalent, with its 4f electrons held in the core, so their levels are left out of the gap. Our DFT code has no PAW file of Eu, Gd or Yb with 4f in the core, so VASP calculated these cells. The undoped ones are our DFT code's.", "check_against_measurements": "This method missed its check: for six elements, differences between mean shifts were 0.32 V off, where 0.25 was allowed and predicting no change gives 0.44. That supports a large change's direction, and not its size. The other quantities are unchecked. No measured shift was compared for Yb.", "limits": "There is no silicon channel, gate metal or fixed charge, and the layer was put at the interface by hand. The potentials have no explicit long-range electrostatics. PET-MAD's energies favour large dipoles more than r²SCAN's do, so it probably exaggerates differences between layers. The slab's free faces can set its gap. The melt's height is fixed by an assumed volume for each oxide, which the added thickness mostly repeats.", "note": "This is one small glass. Its step scatters from glass to glass by 0.6 to 1.2 V, depending on the layer, so only the mean of many is a prediction. A state's shares are of its weight inside VASP's PAW spheres, and another division would give other shares.", "zero_of_the_shifts": "The blank only adds HfO₂ to HfO₂, which should shift nothing, yet its vacuum step lies 0.26 ± 0.05 V from that of the stack with no layer, for an unknown cause. So the zero of these shifts is unsure by about that much, and those from the blank were mostly more negative than the measured ones.", "threshold_shift_of_all_cells_V": {"mean": -0.272, "standard_error": 0.088, "cells": 127, "mean_from_the_stack_with_no_layer": -0.004}, "r2SCAN": {"vacuum_step_hafnia_less_silica_eV": -1.849, "slab_gap_eV": 4.101, "highest_filled_state_shares": {"O": 0.91, "Si": 0.01, "Hf": 0.04, "Yb": 0.04}, "lowest_empty_state_shares": {"O": 0.14, "Si": 0.0, "Hf": 0.85, "Yb": 0.0}, "threshold_shift_V": 0.147, "largest_force_left_eV_per_angstrom": 0.146, "dopants": {"Yb": {"effective_coordination_number": 5.22, "oxygen_bond_angstrom": 2.215, "share_of_its_oxygens_on_Si": 0.32, "share_of_its_oxygens_on_Hf": 0.6}}, "Si_O_Si_bridges": 44, "oxygens_on_one_Si": 8, "O_O_bonds": 0}, "structure_from_the_learned_potentials": {"cell_angstrom": [10.5, 10.5, 29.0], "elements": "O O O O O Si Si Si Si O Si Si O O O O O O O O Si Si O O Si Si O O O O Si O O Si Si O O Si O O Si Si Si Si O Si O O O O O O Si Si O O O Si O O O O O Si O O O O O Si O O Hf O Hf Hf Hf Hf O O O O O O O O O O O Hf O O O O O O O O O O O O O O Hf Hf Hf O O O O O Hf Hf Hf O O O O O Hf Hf Hf Hf Hf Hf O Hf O Hf Hf O O O O O Hf Hf O O Hf O O O O O O O Yb O Yb Yb Yb O Yb Yb Yb O O O O Yb O O", "tags": "01101001111001001110010101100011110000111111101110000111000000000011100122111121112121122122212112121221121221212121121212212222112211112122211211111111111111111111", "positions_angstrom": [[1.5, 6.109, 8.723], [4.76, 8.378, 18.183], [0.493, 8.654, 13.161], [9.453, 1.032, 5.396], [0.047, 6.242, 12.3], [4.208, 8.184, 6.402], [9.647, 2.476, 6.191], [9.707, 5.587, 13.54], [0.738, 7.667, 11.873], [4.076, 9.788, 11.049], [7.749, 5.094, 9.555], [3.072, 6.487, 8.59], [7.533, 4.379, 8.093], [0.237, 4.698, 14.414], [8.498, 3.562, 5.778], [2.8, 2.696, 7.716], [2.221, 1.659, 10.022], [2.361, 7.788, 11.686], [2.733, 5.693, 13.794], [9.347, 2.106, 7.754], [7.524, 4.675, 6.506], [7.794, 3.314, 12.111], [7.769, 8.031, 7.835], [8.528, 1.881, 11.992], [6.704, 9.218, 7.865], [0.009, 6.739, 9.089], [5.101, 7.608, 11.974], [3.265, 4.152, 5.631], [8.193, 6.123, 6.122], [9.105, 8.671, 5.595], [2.432, 2.248, 11.548], [8.784, 4.251, 13.018], [9.045, 0.515, 9.898], [4.931, 2.311, 13.109], [9.963, 10.041, 5.908], [0.976, 9.902, 5.388], [5.645, 8.907, 6.68], [2.952, 1.328, 8.58], [6.454, 0.674, 10.763], [4.037, 1.884, 11.819], [5.131, 6.315, 10.946], [3.738, 8.564, 12.069], [8.048, 0.513, 11.187], [3.391, 4.648, 12.791], [9.24, 5.776, 9.53], [2.338, 2.895, 6.159], [8.325, 9.792, 12.138], [3.882, 6.598, 9.973], [6.52, 6.068, 10.106], [3.351, 7.867, 7.755], [0.69, 3.065, 6.027], [9.98, 10.101, 7.53], [4.397, 5.188, 6.27], [5.201, 10.397, 10.037], [5.886, 9.137, 9.266], [4.723, 5.097, 11.936], [5.934, 4.643, 6.066], [2.359, 10.478, 6.004], [3.961, 5.355, 7.838], [3.424, 9.337, 5.582], [2.252, 0.192, 7.636], [2.692, 1.472, 5.409], [4.458, 0.77, 8.844], [8.807, 7.499, 6.728], [10.143, 7.243, 7.592], [4.354, 6.725, 5.655], [0.197, 7.813, 10.31], [7.694, 3.896, 10.626], [6.374, 3.022, 12.829], [9.003, 0.622, 8.312], [7.481, 0.161, 7.882], [3.629, 8.949, 13.641], [4.035, 4.946, 23.183], [5.185, 3.195, 23.608], [8.214, 8.361, 19.455], [5.42, 3.17, 17.983], [0.512, 6.91, 18.169], [0.728, 10.078, 17.591], [10.435, 3.204, 23.612], [3.686, 7.217, 15.918], [3.99, 6.449, 19.355], [1.516, 3.059, 19.89], [2.743, 3.202, 23.558], [9.202, 3.496, 18.901], [5.506, 4.946, 21.794], [6.84, 3.167, 19.876], [1.218, 4.889, 18.048], [5.505, 8.448, 21.791], [10.432, 10.203, 23.606], [5.71, 10.128, 18.298], [7.99, 10.202, 23.557], [8.032, 8.451, 21.6], [5.506, 1.449, 21.789], [7.373, 8.899, 17.79], [2.74, 10.199, 23.554], [10.146, 9.19, 16.081], [1.528, 6.69, 19.948], [2.784, 1.454, 21.599], [1.946, 8.425, 17.937], [2.783, 8.453, 21.594], [1.022, 2.97, 16.056], [5.182, 10.198, 23.604], [5.18, 6.696, 23.606], [6.323, 6.976, 16.051], [4.88, 6.491, 17.354], [1.371, 10.204, 22.081], [3.041, 1.311, 19.558], [8.034, 4.95, 21.602], [10.431, 6.7, 23.608], [6.418, 4.969, 17.979], [7.989, 6.704, 23.557], [7.023, 6.77, 20.001], [6.624, 3.198, 22.082], [8.219, 1.634, 19.393], [1.374, 3.204, 22.083], [4.313, 10.152, 19.867], [4.062, 3.219, 19.584], [8.035, 1.454, 21.601], [7.201, 10.246, 19.914], [7.992, 3.202, 23.558], [2.825, 4.827, 19.412], [4.033, 8.447, 23.18], [9.283, 8.451, 23.185], [7.838, 5.01, 19.36], [6.62, 6.698, 22.082], [9.286, 4.95, 23.186], [2.739, 6.703, 23.55], [4.038, 1.448, 23.182], [1.727, 10.181, 19.908], [0.511, 2.881, 18.036], [6.622, 10.199, 22.082], [0.255, 8.453, 21.795], [2.081, 10.224, 15.919], [4.407, 1.275, 18.006], [0.866, 6.731, 16.202], [5.452, 2.637, 16.104], [9.287, 1.453, 23.186], [3.176, 8.42, 19.539], [0.256, 1.457, 21.795], [2.784, 4.948, 21.597], [1.369, 6.702, 22.078], [10.06, 8.709, 18.828], [5.268, 10.165, 16.242], [0.255, 4.952, 21.793], [1.371, 1.767, 12.677], [3.943, 3.435, 13.822], [7.012, 1.434, 17.822], [7.432, 9.308, 14.924], [6.909, 1.062, 15.493], [1.884, 1.365, 17.886], [9.284, 9.776, 13.978], [5.375, 8.486, 14.882], [2.0, 5.014, 15.722], [8.979, 6.454, 18.305], [0.017, 2.598, 14.106], [8.323, 7.691, 16.14], [3.714, 1.132, 15.914], [5.15, 1.053, 14.088], [9.86, 1.072, 18.33], [8.892, 6.681, 14.361], [2.414, 3.904, 11.693], [1.892, 8.324, 15.022], [8.96, 1.294, 14.738], [3.809, 4.642, 17.4]]}, "structure_after_r2SCAN": {"cell_angstrom": [10.5, 10.5, 29.0], "elements": "O O O O O Si Si Si Si O Si Si O O O O O O O O Si Si O O Si Si O O O O Si O O Si Si O O Si O O Si Si Si Si O Si O O O O O O Si Si O O O Si O O O O O Si O O O O O Si O O Hf O Hf Hf Hf Hf O O O O O O O O O O O Hf O O O O O O O O O O O O O O Hf Hf Hf O O O O O Hf Hf Hf O O O O O Hf Hf Hf Hf Hf Hf O Hf O Hf Hf O O O O O Hf Hf O O Hf O O O O O O O Yb O Yb Yb Yb O Yb Yb Yb O O O O Yb O O", "tags": "01101001111001001110010101100011110000111111101110000111000000000011100122111121112121122122212112121221121221212121121212212222112211112122211211111111111111111111", "positions_angstrom": [[1.5, 6.109, 8.723], [5.085, 7.99, 17.865], [0.697, 8.425, 13.081], [9.453, 1.032, 5.396], [0.337, 6.031, 12.071], [4.208, 8.184, 6.402], [9.647, 2.476, 6.191], [10.011, 5.38, 13.32], [0.92, 7.529, 11.747], [4.165, 9.806, 11.078], [7.814, 5.054, 9.542], [3.072, 6.487, 8.59], [7.533, 4.379, 8.093], [0.52, 4.449, 14.173], [8.498, 3.562, 5.778], [2.8, 2.696, 7.716], [2.212, 1.61, 10.002], [2.519, 7.758, 11.532], [2.814, 5.72, 13.607], [9.347, 2.106, 7.754], [7.524, 4.675, 6.506], [7.891, 3.243, 12.051], [7.769, 8.031, 7.835], [8.578, 1.785, 11.993], [6.704, 9.218, 7.865], [0.019, 6.731, 9.072], [5.234, 7.556, 11.922], [3.265, 4.152, 5.631], [8.193, 6.123, 6.122], [9.105, 8.671, 5.595], [2.535, 2.202, 11.484], [8.979, 4.112, 12.895], [9.099, 0.487, 9.887], [5.029, 2.302, 13.014], [9.963, 10.041, 5.908], [0.976, 9.902, 5.388], [5.645, 8.907, 6.68], [2.952, 1.328, 8.58], [6.52, 0.662, 10.732], [4.166, 1.954, 11.672], [5.218, 6.277, 10.868], [3.865, 8.523, 12.011], [8.099, 0.436, 11.164], [3.45, 4.623, 12.647], [9.289, 5.741, 9.519], [2.338, 2.895, 6.159], [8.387, 9.692, 12.082], [3.968, 6.589, 9.923], [6.619, 6.046, 10.083], [3.351, 7.867, 7.755], [0.69, 3.065, 6.027], [9.98, 10.101, 7.53], [4.397, 5.188, 6.27], [5.241, 10.417, 10.02], [5.893, 9.131, 9.264], [4.798, 5.032, 11.816], [5.934, 4.643, 6.066], [2.359, 10.478, 6.004], [3.961, 5.355, 7.838], [3.424, 9.337, 5.582], [2.252, 0.192, 7.636], [2.692, 1.472, 5.409], [4.458, 0.77, 8.844], [8.807, 7.499, 6.728], [10.143, 7.243, 7.592], [4.354, 6.725, 5.655], [0.239, 7.817, 10.274], [7.769, 3.822, 10.574], [6.473, 3.036, 12.8], [9.003, 0.622, 8.312], [7.481, 0.161, 7.882], [3.798, 8.793, 13.603], [4.44, 4.55, 22.864], [5.59, 2.799, 23.289], [8.532, 7.975, 19.172], [5.736, 2.795, 17.71], [0.827, 6.523, 17.938], [1.024, 9.708, 17.39], [10.84, 2.809, 23.293], [3.978, 6.792, 15.703], [4.342, 6.068, 19.058], [1.873, 2.688, 19.612], [3.148, 2.807, 23.239], [9.505, 3.114, 18.57], [5.911, 4.551, 21.475], [7.189, 2.78, 19.581], [1.561, 4.515, 17.792], [5.91, 8.052, 21.472], [10.837, 9.808, 23.288], [6.018, 9.739, 17.975], [8.395, 9.806, 23.238], [8.437, 8.056, 21.281], [5.911, 1.054, 21.47], [7.669, 8.522, 17.531], [3.146, 9.804, 23.235], [10.396, 8.839, 15.918], [1.907, 6.296, 19.665], [3.19, 1.059, 21.28], [2.245, 8.02, 17.662], [3.188, 8.058, 21.276], [1.219, 2.658, 15.829], [5.587, 9.803, 23.285], [5.585, 6.301, 23.287], [6.635, 6.596, 15.778], [5.212, 6.09, 17.07], [1.776, 9.809, 21.762], [3.386, 0.939, 19.248], [8.439, 4.555, 21.283], [10.836, 6.305, 23.289], [6.756, 4.573, 17.684], [8.394, 6.309, 23.238], [7.362, 6.372, 19.707], [7.029, 2.803, 21.763], [8.522, 1.24, 19.07], [1.779, 2.809, 21.764], [4.64, 9.764, 19.533], [4.404, 2.828, 19.312], [8.44, 1.058, 21.282], [7.522, 9.869, 19.617], [8.397, 2.806, 23.24], [3.186, 4.443, 19.115], [4.438, 8.052, 22.861], [9.688, 8.056, 22.866], [8.167, 4.62, 19.046], [7.025, 6.303, 21.764], [9.692, 4.555, 22.867], [3.144, 6.308, 23.231], [4.443, 1.052, 22.864], [2.069, 9.802, 19.597], [0.824, 2.52, 17.797], [7.027, 9.804, 21.763], [0.66, 8.058, 21.476], [2.323, 9.832, 15.755], [4.734, 0.911, 17.716], [1.102, 6.337, 15.995], [5.735, 2.333, 15.84], [9.692, 1.058, 22.867], [3.523, 8.023, 19.216], [0.662, 1.062, 21.476], [3.189, 4.553, 21.278], [1.774, 6.307, 21.76], [10.383, 8.313, 18.618], [5.514, 9.817, 15.931], [0.66, 4.557, 21.474], [1.57, 1.612, 12.635], [4.003, 3.429, 13.728], [7.317, 1.037, 17.506], [7.661, 8.955, 14.729], [7.087, 0.755, 15.19], [2.212, 1.026, 17.602], [9.497, 9.5, 13.844], [5.653, 8.079, 14.612], [2.287, 4.653, 15.497], [9.296, 6.084, 18.035], [0.127, 2.373, 13.949], [8.624, 7.348, 15.926], [3.903, 0.729, 15.669], [5.236, 0.935, 13.838], [10.2, 0.705, 18.112], [9.204, 6.507, 14.097], [2.442, 3.851, 11.61], [2.141, 7.918, 14.861], [9.168, 0.984, 14.614], [4.131, 4.251, 17.155]]}, "run_times": ["melt and quench of 2 cells with the learned potential PET-MAD, 64 runs (164 atoms): 2,050 to 5,884 s each on 4 vCPUs (AMD EPYC, Intel Xeon).", "r²SCAN relaxation in VASP, 128 runs (164 atoms): 921 to 14,231 s each on 16 vCPUs (AMD EPYC, Intel Xeon).", "HSE06 single point in VASP, 4 runs (164 atoms): 1,206 to 1,840 s each on 16 vCPUs (AMD EPYC)."]}